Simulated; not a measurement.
{"formula": "Ca2CuZn5", "space_group": "Cmcm", "property": "relaxed structure and formation energy", "method": {"name": "r²SCAN", "program": "dft", "known_error": "On alloys and other crystals with few anions or none in our tests, it missed measured formation enthalpies by 0.05 eV per atom and volumes by 1.5% on average. Its competing phases and elements may have used any of our builds. Put on one zero, their energies agreed within 0.13 meV per atom in nine of ten, but about one magnetic run in fifty ended in another state."}, "notes": ["A learned potential took the relaxation's first steps, and DFT finished it. No distortion of lower symmetry was looked for, except any that an order of spins or orbitals brings, so the crystal may be unstable against one.", "The hull is built from a list of measured and predicted phases of these elements, in the same method. Most of those were relaxed by a learned potential and then loosely by DFT, which in a few left the potential's cell as it was.", "In our tests the cohesive energies of 22 transition metals missed by 0.4 eV per atom on average, and a compound carries its elements' errors in proportion.", "The states at the Fermi level are averaged over about 0.1 eV.", "A label such as Ca1 counts that element's sites, in the structure's order.", "The formation energy is relative to fcc Ca, fcc Cu and hcp Zn.", "Our list of phases has no other structure of this formula, so none was compared."], "values": {"formation_energy_eV_per_atom": -0.219, "energy_above_hull_meV_per_atom": 62, "cohesive_energy_eV_per_atom": 2.15, "band_gap_eV": 0.0, "states_at_fermi_level_per_eV_per_atom": 0.44, "unenhanced_sommerfeld_coefficient_mJ_per_K2_per_mol_of_atoms": 1.04, "density_g_per_cm3": 5.12, "volume_Å3_per_atom": 19.06, "magnetic_order": "none", "dimensions_of_bonding": 3, "is_polar": false, "nearest_neighbours_Å": {"Cu–Zn": 2.47, "Zn–Zn": 2.5, "Ca–Zn": 3.05}, "neighbours": {"Ca1": "10 Zn (2 at 3.09, 4 at 3.23 and 4 at 3.46 Å) and 4 Cu at 3.24 Å", "Ca2": "13 Zn at 3.05 to 3.40 Å and 2 Cu at 3.09 Å", "Cu": "3 Zn (1 at 2.47 and 2 at 2.48 Å) and 6 Ca (2 at 3.09 and 4 at 3.24 Å)", "Zn1": "1 Cu at 2.47 Å, 6 Zn (2 at 2.57 and 4 at 2.86 Å) and 5 Ca (1 at 3.25 and 4 at 3.46 Å)", "Zn2": "6 Zn at 2.50 to 2.86 Å and 4 Ca (1 at 3.09, 2 at 3.11 and 1 at 3.20 Å)", "Zn3": "1 Cu at 2.48 Å, 4 Zn (2 at 2.52, 1 at 2.57 and 1 at 2.72 Å) and 5 Ca (2 at 3.05, 2 at 3.23 and 1 at 3.40 Å)"}, "shortest_distances_of_other_pairs_Å": {"Ca–Ca": 3.85}, "lowest_mixture_of_other_formulas": [{"formula": "CaZn2", "space_group": "Imma", "share_of_atoms": 0.5, "formation_energy_eV_per_atom": -0.318, "structure_is_from": "the Materials Project"}, {"formula": "CaCu2Zn3", "space_group": "P6/mmm", "share_of_atoms": 0.375, "formation_energy_eV_per_atom": -0.239, "structure_is_from": "Alexandria"}, {"formula": "CaZn5", "space_group": "P6/mmm", "share_of_atoms": 0.125, "formation_energy_eV_per_atom": -0.263, "structure_is_from": "the Materials Project"}], "energy_above_that_mixture_meV_per_atom": 62}, "structure": {"cell": {"a": 4.332, "b": 15.85, "c": 8.885}, "sites": [["Ca", "4a", 0, 0, 0], ["Ca", "4c", 0, 0.1985, 0.25], ["Cu", "4c", 0, 0.5594, 0.25], ["Zn", "4c", 0, 0.4034, 0.25], ["Zn", "8f", 0, 0.1847, 0.6095], ["Zn", "8f", 0, 0.3492, 0.5229]], "relaxed_in": "r²SCAN", "before_relaxation": {"source": "a calculated one from the Alexandria database", "space_group": "Cmcm", "cell": {"a": 4.377, "b": 16.062, "c": 9.039}, "sites": [["Ca", "4a", 0, 0, 0], ["Ca", "4c", 0, 0.1977, 0.25], ["Cu", "4c", 0, 0.5588, 0.25], ["Zn", "4c", 0, 0.4029, 0.25], ["Zn", "8f", 0, 0.1866, 0.6098], ["Zn", "8f", 0, 0.3499, 0.5252]]}}, "notes_on_the_results": {"notes": ["No lower state came from starting with parallel spins."]}, "run_times": {"relaxation_and_ground_state": ["The learned potential PET-MAD, first guess at the structure, which DFT may not use (16 atoms): 16 s on 4 vCPUs (AMD EPYC).", "r²SCAN single point, 2 runs (16 atoms): 41 s (40 k-points, spin-polarised) and 75 s (120 k-points, light settings) on 4 vCPUs (Intel Xeon).", "r²SCAN single point, 3 runs (16 atoms): from 15 s to 24 s (both of those: 120 k-points, spin-polarised, light settings) on 16 vCPUs (Intel Xeon), summing to 60 s.", "r²SCAN relaxation, 2 runs (16 atoms, 4 steps): 24 s (144 k-points) and 33 s (288 k-points) on 16 vCPUs (Intel Xeon).", "r²SCAN single point with band energies (16 atoms, 160 k-points, bands at 166 k-points): 20 s on 16 vCPUs (AMD EPYC).", "Together these used 45 vCPU-minutes."]}}